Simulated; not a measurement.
{"formula": "Ba8RhIn2", "space_group": "C2/m", "property": "a calculation that gave no result", "of": {"calculation": "the analysis of the shells"}, "method": {"name": "the analysis of the shells, for the crystal as relaxed in r²SCAN", "program": "dft"}, "notes": ["The remaining notes are on the crystal's structure and ground state.", "r²SCAN can give a metal moments that are too large, or that the real one lacks, and can choose the wrong order."], "caution": "The crystal's structure or ground state is in some doubt; see the notes after the results.", "structure": {"cell": {"a": 25.916, "b": 4.677, "c": 9.314, "beta": 92.8}, "sites": [["Ba", "4i", 0.1072, 0, 0.5207], ["Ba", "4i", 0.1177, 0, 0.0026], ["Ba", "4i", 0.2604, 0, 0.2752], ["Ba", "4i", 0.4898, 0, 0.7845], ["Rh", "2a", 0, 0, 0], ["In", "4i", 0.3421, 0, 0.718]], "relaxed_in": "r²SCAN", "starting_structure": "a calculated one from the Alexandria database"}, "ground_state": {"method": "r²SCAN", "program": "dft", "energy_above_hull_meV_per_atom": 51, "magnetic_order": "ferrimagnetic", "kind_of_order_is_decided_in_this_method": false}, "notes_on_the_results": {"notes": ["The DFT code has no result, since this run didn't finish.", "The remaining notes are on the crystal's structure and ground state.", "The magnetic order is undecided, since a rougher run with opposed spins, which are slight within the atomic spheres, ended near or below parallel spins and wasn't followed up.", "In its magnetic order, a distortion shifts atoms by up to 0.09 Å, which is averaged out in the structure that is given."]}, "run_times": {"this_calculation": ["r²SCAN single point with density of states (22 atoms, 192 k-points, 784-point k-mesh for the density of states, spin-polarised): 40 min on 16 vCPUs (AMD EPYC).", "r²SCAN single point with density of states (22 atoms, 192 k-points, 784-point k-mesh for the density of states, spin-polarised): 51 min on 32 vCPUs (Intel Xeon).", "r²SCAN single point with density of states, with its SCF unconverged (22 atoms, 192 k-points, 784-point k-mesh for the density of states, spin-polarised): 34 min on 16 vCPUs (AMD EPYC).", "r²SCAN single point with density of states, with its SCF unconverged, 2 runs (22 atoms, 432 k-points, 784-point k-mesh for the density of states, spin-polarised): 30 to 57 min each on 32 vCPUs (AMD EPYC).", "r²SCAN single point with density of states, out of memory (22 atoms, 432 k-points, 784-point k-mesh for the density of states, spin-polarised): 4 s on 32 vCPUs (AMD EPYC).", "Together these used 94 vCPU-hours."]}}